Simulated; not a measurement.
{"material": "amorphous B₀.₆Sm₀.₄O₁.₅ on monolayer WSe₂", "family": "amorphous insulators on monolayer channels", "design": {"channel": "WSe2", "host": "B", "guest": "Sm", "share": 0.4, "nitrogen": 0}, "what": "one cell of amorphous B₀.₆Sm₀.₄O₁.₅", "formula": "Sm18B28O69", "method": "Quenched from the melt with the learned potential PET-MAD, which also gave the vibrations, and relaxed with its cell in r²SCAN (our DFT code). The gap with vibrations is from one snapshot, so its difference from the gap at rest is noisy. A gap is at Γ. It passes over one filled level for every 20 anions, and up to as many empty ones that are spread over fewer than ten atoms. The optical permittivity is from r²SCAN in VASP.", "check_against_measurements": {"summary": "This method failed its check, against 20 barriers for holes by photoemission on MoS₂ and WS₂ of one or more layers. A change of insulator was 1.31 eV off (root mean square), where 0.5 was allowed and predicting no change gives 1.28. The values were 1.0 eV off, and the worst, one each of TiO₂ and ZnO, 2.5 eV. Three changes of channel on silica were 0.95 eV off, against 0.57. Six conduction edges by internal photoemission were from 0.4 eV too low to 1.4 eV too high. These figures are from before hydrogen was tethered to the anions in the melt. The channel's gap, which the barrier for electrons subtracts, is unchecked, as are the density, the permittivity and the bonds.", "properties": {}}, "known_limit": "Where our DFT code holds a lanthanide's 4f shell in the core, it uses pslibrary's PAW files with an added f projector. That projector was set by agreement with VASP, so a repeat in VASP isn't wholly independent.", "caveats": ["The learned potential treated Sm as Y. DFT has Sm with its 4f shell in the core, so the edges leave out any 4f levels.", "By our own rule, a cell is partly crystallised if its cations' strongest Bragg peak is over half a perfect crystal's. Glassy ones have 0.15 to 0.4 of it, and some lie between.", "The hybrid's gaps of these glasses can miss those of real films by about 2 eV either way. Silica's is 9.9 eV against a measured 8.9 (Afanas'ev and Stesmans, 2000)."], "quench_ps": 15.0, "partly_crystallised": false, "density_g_cm3": 4.563, "optical_permittivity_zz": 2.959, "gap_ev": {"r2scan": 4.853, "hse06": 5.973, "dielectric_dependent_pbe0": 7.587, "dielectric_dependent_pbe0_with_vibrations": 7.15}, "cations": {"B": {"anions_around": 3.0, "median_bond_angstrom": 1.369}, "Sm": {"anions_around": 7.167, "median_bond_angstrom": 2.379}}, "largest_force_left_ev_angstrom": 0.033, "structure_from_learned_potential": {"lattice_angstrom": [[11.308, 0.0, 0.0], [0.0, 11.308, 0.0], [0.0, 0.0, 11.308]], "sites_fractional": [["O", 0.247, 0.8687, 0.0459], ["O", 0.6888, 0.4548, 0.101], ["O", 0.0551, 0.947, 0.7991], ["O", 0.9355, 0.3774, 0.5739], ["B", 0.8214, 0.8417, 0.3781], ["B", 0.667, 0.9998, 0.867], ["B", 0.7763, 0.0012, 0.5992], ["B", 0.5566, 0.1132, 0.3269], ["O", 0.8316, 0.3046, 0.1432], ["Sm", 0.819, 0.1048, 0.0658], ["O", 0.1919, 0.4736, 0.1944], ["B", 0.4471, 0.7321, 0.1585], ["Sm", 0.0624, 0.0428, 0.6084], ["O", 0.1543, 0.9499, 0.4579], ["B", 0.4488, 0.4114, 0.7486], ["Sm", 0.5508, 0.9445, 0.6734], ["B", 0.8444, 0.2965, 0.6031], ["O", 0.6679, 0.254, 0.0313], ["O", 0.9225, 0.9014, 0.3552], ["B", 0.6894, 0.1767, 0.4889], ["O", 0.7277, 0.6246, 0.9797], ["B", 0.7102, 0.5727, 0.0933], ["O", 0.363, 0.6457, 0.1381], ["B", 0.1495, 0.5208, 0.8624], ["O", 0.6418, 0.0072, 0.1176], ["O", 0.4729, 0.7626, 0.2745], ["B", 0.1728, 0.3573, 0.1806], ["Sm", 0.2102, 0.2405, 0.8023], ["O", 0.375, 0.4747, 0.4308], ["O", 0.014, 0.7849, 0.0104], ["O", 0.1498, 0.3612, 0.5988], ["O", 0.152, 0.6045, 0.9507], ["O", 0.5567, 0.5636, 0.5137], ["B", 0.9585, 0.885, 0.0431], ["O", 0.2152, 0.729, 0.3277], ["O", 0.2678, 0.7886, 0.7806], ["O", 0.4392, 0.0268, 0.0568], ["O", 0.4666, 0.7626, 0.7297], ["O", 0.1386, 0.4026, 0.894], ["B", 0.9498, 0.0049, 0.2972], ["Sm", 0.5285, 0.2454, 0.8944], ["Sm", 0.397, 0.8702, 0.9201], ["O", 0.8246, 0.2598, 0.7141], ["Sm", 0.3458, 0.8534, 0.4245], ["O", 0.676, 0.0793, 0.558], ["O", 0.273, 0.9887, 0.2904], ["O", 0.4353, 0.3761, 0.0527], ["O", 0.9542, 0.7204, 0.6614], ["Sm", 0.631, 0.6778, 0.3575], ["O", 0.7729, 0.9907, 0.9192], ["Sm", 0.0787, 0.7468, 0.8208], ["B", 0.4908, 0.5058, 0.4284], ["Sm", 0.9738, 0.3968, 0.0103], ["O", 0.5961, 0.8976, 0.8718], ["O", 0.7686, 0.6254, 0.6534], ["O", 0.0317, 0.6557, 0.2767], ["O", 0.8348, 0.7151, 0.834], ["O", 0.3998, 0.5111, 0.7023], ["B", 0.0716, 0.0112, 0.8995], ["B", 0.6048, 0.9123, 0.4081], ["O", 0.7124, 0.8971, 0.3522], ["Sm", 0.2473, 0.5294, 0.5814], ["O", 0.5643, 0.4209, 0.7905], ["B", 0.9189, 0.2289, 0.7925], ["O", 0.3345, 0.214, 0.9717], ["O", 0.5492, 0.5014, 0.3204], ["O", 0.0664, 0.3024, 0.1803], ["O", 0.8869, 0.5158, 0.8866], ["Sm", 0.6956, 0.83, 0.0366], ["O", 0.1441, 0.5635, 0.7495], ["O", 0.5138, 0.1395, 0.2186], ["O", 0.0705, 0.0202, 0.2715], ["B", 0.8489, 0.6949, 0.7124], ["B", 0.9607, 0.5549, 0.2488], ["O", 0.2381, 0.1054, 0.6639], ["O", 0.3805, 0.9746, 0.5791], ["B", 0.7255, 0.3388, 0.0925], ["O", 0.7748, 0.2647, 0.5053], ["O", 0.0217, 0.1972, 0.7385], ["O", 0.3904, 0.0167, 0.7814], ["O", 0.5591, 0.8313, 0.4833], ["B", 0.8215, 0.6102, 0.9007], ["B", 0.3461, 0.7571, 0.6942], ["Sm", 0.3874, 0.4727, 0.2157], ["B", 0.165, 0.9859, 0.3447], ["B", 0.1203, 0.6681, 0.3644], ["B", 0.3321, 0.0322, 0.6752], ["O", 0.7386, 0.9049, 0.6548], ["O", 0.2758, 0.2841, 0.161], ["O", 0.882, 0.0365, 0.5668], ["Sm", 0.1668, 0.7004, 0.1189], ["B", 0.3493, 0.2949, 0.0569], ["O", 0.6973, 0.6561, 0.1766], ["O", 0.393, 0.306, 0.7577], ["B", 0.5315, 0.0525, 0.1284], ["O", 0.9204, 0.4848, 0.3411], ["O", 0.9413, 0.5382, 0.1346], ["O", 0.0007, 0.996, 0.0034], ["O", 0.6208, 0.0961, 0.8109], ["O", 0.6207, 0.1953, 0.3904], ["B", 0.0521, 0.3147, 0.5538], ["Sm", 0.2453, 0.0518, 0.1001], ["O", 0.5052, 0.779, 0.0637], ["O", 0.8633, 0.8945, 0.1148], ["O", 0.1039, 0.6146, 0.4711], ["Sm", 0.9174, 0.5866, 0.516], ["O", 0.3164, 0.7229, 0.5824], ["O", 0.0403, 0.2228, 0.4768], ["Sm", 0.5764, 0.6005, 0.6991], ["Sm", 0.9281, 0.2821, 0.3208], ["O", 0.8778, 0.0963, 0.2671], ["O", 0.9045, 0.2352, 0.912], ["O", 0.5321, 0.0033, 0.3736], ["O", 0.1578, 0.0913, 0.9201], ["O", 0.8183, 0.7275, 0.4155]]}, "structure_after_r2scan": {"lattice_angstrom": [[11.783, -0.009, 0.122], [-0.009, 11.261, 0.183], [0.122, 0.183, 11.286]], "sites_fractional": [["O", 0.2536, 0.866, 0.0576], ["O", 0.6823, 0.4502, 0.0974], ["O", 0.0505, 0.9385, 0.8036], ["O", 0.9413, 0.3698, 0.5695], ["B", 0.8227, 0.8422, 0.3718], ["B", 0.6628, 0.0051, 0.8566], ["B", 0.7771, 0.0097, 0.5886], ["B", 0.5727, 0.1186, 0.3223], ["O", 0.8262, 0.3078, 0.1377], ["Sm", 0.8169, 0.1045, 0.06], ["O", 0.1948, 0.4743, 0.2226], ["B", 0.447, 0.7262, 0.1556], ["Sm", 0.052, 0.0217, 0.6104], ["O", 0.1486, 0.9317, 0.4585], ["B", 0.4422, 0.4175, 0.7577], ["Sm", 0.5491, 0.9556, 0.6626], ["B", 0.8489, 0.294, 0.5986], ["O", 0.6673, 0.2521, 0.0275], ["O", 0.9238, 0.8981, 0.3503], ["B", 0.6975, 0.1867, 0.4811], ["O", 0.7292, 0.6144, 0.9663], ["B", 0.7041, 0.5673, 0.083], ["O", 0.3668, 0.6386, 0.1403], ["B", 0.1534, 0.5101, 0.8674], ["O", 0.6368, 0.0044, 0.116], ["O", 0.4758, 0.7554, 0.2701], ["B", 0.17, 0.3631, 0.192], ["Sm", 0.2056, 0.2317, 0.7941], ["O", 0.3903, 0.4573, 0.4476], ["O", 0.0195, 0.7847, 0.0172], ["O", 0.1459, 0.35, 0.6045], ["O", 0.1557, 0.589, 0.9577], ["O", 0.5614, 0.5545, 0.5228], ["B", 0.9545, 0.8796, 0.0432], ["O", 0.2224, 0.7132, 0.3377], ["O", 0.2635, 0.7881, 0.7822], ["O", 0.4461, 0.0468, 0.0512], ["O", 0.4576, 0.7699, 0.7316], ["O", 0.1351, 0.3918, 0.8968], ["B", 0.9576, 0.0023, 0.2936], ["Sm", 0.5121, 0.2337, 0.9015], ["Sm", 0.3921, 0.8753, 0.9158], ["O", 0.8279, 0.2553, 0.71], ["Sm", 0.3507, 0.8461, 0.4219], ["O", 0.6804, 0.091, 0.5544], ["O", 0.2701, 0.99, 0.298], ["O", 0.4273, 0.3661, 0.0552], ["O", 0.9466, 0.7421, 0.6605], ["Sm", 0.6343, 0.671, 0.3555], ["O", 0.7637, 0.9959, 0.9086], ["Sm", 0.0716, 0.7341, 0.8249], ["B", 0.5005, 0.4927, 0.4406], ["Sm", 0.9724, 0.4066, 0.0107], ["O", 0.5931, 0.902, 0.8611], ["O", 0.7688, 0.6426, 0.6579], ["O", 0.036, 0.6606, 0.2959], ["O", 0.8222, 0.741, 0.8329], ["O", 0.3977, 0.5232, 0.7197], ["B", 0.0678, 0.0026, 0.9013], ["B", 0.615, 0.9134, 0.4047], ["O", 0.7199, 0.9021, 0.3493], ["Sm", 0.2545, 0.5199, 0.586], ["O", 0.5529, 0.4196, 0.7982], ["B", 0.9177, 0.2258, 0.7899], ["O", 0.3124, 0.2182, 0.9759], ["O", 0.5548, 0.4888, 0.3304], ["O", 0.0657, 0.3139, 0.181], ["O", 0.9146, 0.5594, 0.8851], ["Sm", 0.69, 0.8278, 0.0262], ["O", 0.1486, 0.5559, 0.7542], ["O", 0.5229, 0.1436, 0.2176], ["O", 0.0755, 0.0153, 0.2722], ["B", 0.8414, 0.7211, 0.7096], ["B", 0.9672, 0.5639, 0.2577], ["O", 0.2275, 0.0935, 0.6517], ["O", 0.3775, 0.9757, 0.5724], ["B", 0.722, 0.3355, 0.0871], ["O", 0.7778, 0.2752, 0.5013], ["O", 0.0144, 0.1844, 0.7388], ["O", 0.3853, 0.0344, 0.7709], ["O", 0.5663, 0.8293, 0.4781], ["B", 0.8271, 0.6313, 0.8962], ["B", 0.3423, 0.7574, 0.698], ["Sm", 0.3923, 0.4616, 0.2275], ["B", 0.1639, 0.9782, 0.3487], ["B", 0.1251, 0.6635, 0.3787], ["B", 0.3263, 0.0341, 0.6646], ["O", 0.7406, 0.9109, 0.6448], ["O", 0.2673, 0.2884, 0.1673], ["O", 0.8774, 0.0478, 0.549], ["Sm", 0.1679, 0.689, 0.1274], ["B", 0.3355, 0.2956, 0.0598], ["O", 0.6908, 0.6507, 0.1637], ["O", 0.3853, 0.3127, 0.7581], ["B", 0.5348, 0.0585, 0.1263], ["O", 0.9169, 0.4907, 0.3435], ["O", 0.9624, 0.5533, 0.1414], ["O", 0.9916, 0.994, 0.0006], ["O", 0.6172, 0.1015, 0.8001], ["O", 0.6404, 0.2014, 0.3762], ["B", 0.0546, 0.3067, 0.5531], ["Sm", 0.242, 0.0541, 0.1044], ["O", 0.5004, 0.7768, 0.0577], ["O", 0.8566, 0.8831, 0.107], ["O", 0.1054, 0.6123, 0.4881], ["Sm", 0.9178, 0.5915, 0.5221], ["O", 0.3181, 0.7202, 0.5874], ["O", 0.0459, 0.2196, 0.4738], ["Sm", 0.5764, 0.607, 0.7106], ["Sm", 0.925, 0.2829, 0.3241], ["O", 0.8912, 0.0936, 0.2573], ["O", 0.9025, 0.2426, 0.9081], ["O", 0.5488, 0.0101, 0.3768], ["O", 0.1573, 0.0739, 0.919], ["O", 0.8168, 0.7265, 0.4083]]}, "run_times": ["r²SCAN and HSE06 on the channel in our DFT code, 2 runs (3 to 12 atoms): 24 to 45 s each on 16 vCPUs (AMD EPYC, Intel Xeon).", "melt, quench and vibrations of the glass with PET-MAD, 6 runs (115 atoms): 2,542 to 2,805 s each on 4 vCPUs (AMD EPYC).", "r²SCAN relaxation of the glass in our DFT code, 6 runs (115 atoms): 253 to 701 s each on 16 vCPUs (AMD EPYC, Intel Xeon).", "levels of the glass in our DFT code, once with HSE06 and twice with dielectric-dependent PBE0, 6 runs (115 atoms): 222 to 507 s each on 16 vCPUs (AMD EPYC, Intel Xeon).", "melt and quench of the film with PET-MAD, 16 runs (147 atoms): 1,626 to 2,981 s each on 4 vCPUs (AMD EPYC).", "relaxation of the sheet on the film with PET-MAD and D3, 16 runs (183 atoms): 457 to 768 s each on 4 vCPUs (AMD EPYC).", "r²SCAN+rVV10 relaxation of the stack in our DFT code, 16 runs (183 atoms): 88 to 187 s each on 16 vCPUs (AMD EPYC, Intel Xeon)."]}